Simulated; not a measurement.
{"formula": "Sr2RhRuO6", "space_group": "R-3", "property": "lattice thermal conductivity", "of": {"temperature_K": 600}, "method": {"name": "the phonons' Boltzmann equation with three-phonon, four-phonon and isotope scattering but none by spins, and wave-like tunnelling between branches, on forces from r²SCAN", "program": "The DFT code, phono3py 4.13 and FourPhonon 1.3, with our own scripts for the force constants", "known_error": "In our tests near 300 K, some in PBEsol, crystals that were too anharmonic for this method or had imaginary modes came out at 0.3 to 4 times the measured value."}, "notes": ["The crystal is taken as perfectly ordered, and any mixing of its elements on one kind of site, as in a solid solution, would usually lower the conductivity, and greatly if their masses differ widely.", "The forces are those of the ferromagnetic state that was calculated, at 0 K. Heat that the spins carry is left out, and so is their scattering of phonons. That scattering would lower the lattice's part, above all where the spins are disordered. In our test at 300 K, MnF₂, MnO and MnTe, and NiO and Fe₂O₃ with a U, came out at 0.7 to 1.4 times their measured conductivities, but Cr₂O₃ at 3.4 times.", "Wavevectors q are in the reciprocal axes of the conventional cell.", "The remaining notes are on the crystal's structure and ground state.", "r²SCAN can choose the wrong magnetic order, or give one to a crystal that really has none."], "caution": "Some of these results are doubtful; see the notes after them.", "structure": {"cell": {"a": 5.618, "c": 13.327}, "sites": [["Sr", "6c", 0, 0, 0.2494], ["Rh", "3a", 0, 0, 0], ["Ru", "3b", 0, 0, 0.5], ["O", "18f", 0.0074, 0.4427, 0.2492]], "relaxed_in": "r²SCAN", "starting_structure": "a calculated one from the Alexandria database"}, "values": {"conductivity_W_per_m_K": null}, "ground_state": {"method": "r²SCAN", "program": "dft", "energy_above_hull_meV_per_atom": 0, "magnetic_order": "ferromagnetic"}, "notes_on_the_results": {"notes": ["The conductivity isn't settled, since at 600 K the calculated widths of its phonons are on average 11.7% of their frequencies, and we trust this perturbation theory only up to 8%. Without four-phonon scattering, whose calculated rates are unsure once they are so high, the mean width would be 6.7%. The fitted force constants give no imaginary phonon.", "The solution itself came to 1.31 W/(m K), as a mean over directions. That and the figures below may be far off, and count as no values. In our tests, crystals that were too anharmonic mostly came out at 0.4 to 0.9 times their measured conductivities, but CuI at 4 times. The force constants were fitted to the forces in 142 randomly displaced supercells, without the long-range forces of Born charges, for which the crystal's gap in r²SCAN is too narrow.", "By direction, the solution came to 1.35 W/(m K) in the plane of a and b, and 1.24 along c.", "The heat capacity is 3.22 MJ/(m³ K). In displacements as large as classical thermal motion's, the cubic forces are 25% of the harmonic ones. The strongest bonds set that figure, which says little of a loosely held atom. Over all the modes, most of which carry little heat, the phonons' widths are on average 11.7% of their frequencies, and would be 6.7% without four-phonon scattering. Four-phonon collisions make 36% of the scattering of those that carry the heat.", "Half of the heat is carried by phonons below 170 cm⁻¹, and nine tenths below 587, in a spectrum that reaches 699 and whose widest gap runs from 439 to 520. Half is carried by free paths of over 0.63 nm, in modes that hold 7.9% of the heat capacity. Half is carried by phonons that are faster than 2.6 km/s, and half by those that live longer than 0.28 ps. These medians follow whichever modes still carry the heat, so more scattering can raise them.", "By frequency, in steps of 100 cm⁻¹ from zero, the shares of the heat are 38, 18, 13, 6, 4, 13 and 7%. By branch, counted from the lowest at each wavevector, the first 6 carry 10, 20, 9, 1, 2 and 1%, and the other 24 together 56%.", "These are the 8 modes with the largest shares of the heat on this mesh of 1,215 wavevectors, each with its number of equivalent wavevectors, its frequency, speed and lifetime, and their joint share: branch 3 at q = (1/9, 0, 0), ×6, 48 cm⁻¹, 5.9 km/s, 1.1 ps, 2.0%; branch 3 at q = (1/9, 0, 1/5), ×6, 59 cm⁻¹, 6.2 km/s, 1.1 ps, 1.7%; branch 1 at q = (0, 1/9, 1/5), ×6, 28 cm⁻¹, 3.1 km/s, 2.7 ps, 1.1%; branch 2 at q = (0, 1/9, 1/5), ×6, 30 cm⁻¹, 3.3 km/s, 2.3 ps, 1.1%; branch 3 at q = (0, 0, 1/5), ×2, 31 cm⁻¹, 6.2 km/s, 2.1 ps, 0.9%; branch 2 at q = (1/9, 0, 0), ×6, 26 cm⁻¹, 3.2 km/s, 1.6 ps, 0.9%; branch 1 at q = (1/9, 0, 0), ×6, 21 cm⁻¹, 3.0 km/s, 1.4 ps, 0.7%; branch 2 at q = (0, 1/9, 2/5), ×6, 42 cm⁻¹, 3.2 km/s, 1.9 ps, 0.6%. The modes nearest Γ also stand for the longer waves that the mesh misses, so their shares, and those of the lowest frequencies, depend on the mesh. The four-phonon rates are sampled at random, so the lifetime and share of a mode that is scattered mostly that way can be far off.", "It would be 38% higher without four-phonon scattering, the same with one isotope of each element, and 1% lower by relaxation times, which treat every collision as resisting the flow. Tunnelling between modes gives 49% of it, or 0.64 W/(m K), which is left out of the shares of the heat above. Our own correction for the longest sound waves, which phono3py's mesh samples poorly, gives 2% of the conductivity. In grains of 100 nm, whose walls scatter every phonon, it is 1.30 W/(m K), or 99% as much. That includes 0.64 W/(m K) of tunnelling, which was calculated again with the walls' scattering added to the modes' widths. Of the heat in those grains, tunnelling aside, half is carried below 173 cm⁻¹ and nine tenths below 587, and the lowest three branches carry 39%. With tunnelling, the conductivity within such a grain is 1.34 W/(m K) along a, 1.34 along b and 1.23 along c. Tunnelling isn't calculated again for the mean values without four-phonon scattering and with one isotope of each element, but is held at 0.64 W/(m K).", "By the fitted force constants, the lowest optical mode at Γ is 79 cm⁻¹, with 85% of its kinetic energy on O and 15% on Sr; and the lowest mode of the waves that double the cell, at q = (0, 1/2, 1), is 77 cm⁻¹, with 50% of its kinetic energy on O and 50% on Sr. A mode can be low because its atoms are heavy, so these shares needn't show which atom is held most loosely.", "At 600 K its phonons are strongly damped. Heat then also shifts their frequencies, which is left out, and can change the value by a third or more.", "A separate calculation of its harmonic spectrum, by frozen waves, found no imaginary mode at its own wavevectors.", "The remaining notes are on the crystal's structure and ground state.", "Without a U, the gap in r²SCAN of a compound with moments on an open d shell can be several times too narrow.", "The ground state leaves out spin–orbit coupling, which is strong on Ru, and can change or remove the moments, and with them the order and any gap."]}, "run_times": {"this_property": ["Drawing of randomly displaced supercells: 2 s on 4 vCPUs (AMD EPYC).", "r²SCAN single point, 146 runs (spin-polarised): from 17 s (30 atoms, 60 k-points) to 2.2 min (50 atoms, 98 k-points) on 16 vCPUs (AMD EPYC), summing to 1.8 h.", "phono3py and FourPhonon, phonon Boltzmann transport with three-phonon scattering and randomly sampled four-phonon processes, after a fit of force constants to given forces (10 atoms, 1,215 three-phonon q-points): 6.3 min on 16 vCPUs (AMD EPYC).", "Together these used 31 vCPU-hours."]}}